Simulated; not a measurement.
{"formula": "Sc5HfIr6", "space_group": "Immm", "property": "Bader charges", "method": {"name": "r²SCAN, with Bader's analysis of the density", "program": "our DFT code", "known_error": "In our tests on over 100 crystals, our DFT code's and VASP's mean charges of an element differed by 0.01 e in the median, and by about 0.3 e at most, in perchlorates, where our DFT code's match a calculation with all the electrons."}, "notes": ["A Bader charge is not an oxidation state: in a salt it's usually smaller, and in an alloy it also counts how the atoms share the space.", "Our own script averages the atoms' charges, and gives any maximum of the density on a bond between two like atoms of a non-metal or metalloid to those atoms.", "Electrons between the atoms, as in an electride, count as an atom's unless the density has a maximum there.", "The values leave out spin–orbit coupling."], "structure": {"cell": {"a": 4.6, "b": 6.34, "c": 13.802}, "sites": [["Sc", "2a", 0, 0, 0], ["Sc", "4i", 0, 0, 0.3315], ["Sc", "4j", 0.5, 0, 0.1669], ["Hf", "2d", 0.5, 0, 0.5], ["Ir", "4h", 0, 0.2471, 0.5], ["Ir", "8l", 0, 0.2513, 0.1651]], "relaxed_in": "r²SCAN", "starting_structure": "a calculated one from the Alexandria database"}, "values": {"mean_charges_e": {"Sc": 1.64, "Hf": 1.8, "Ir": -1.67}, "mean_basin_volumes_Å3": {"Sc": 9.5, "Hf": 12.0, "Ir": 23.6}}, "ground_state": {"method": "r²SCAN", "program": "our DFT code", "energy_above_hull_meV_per_atom": 7, "magnetic_order": "none"}, "notes_on_the_results": {"notes": ["The remaining notes are on the crystal's structure and ground state.", "Another structure of this formula, one from Alexandria in space group Immm too, with much the same sites, lies 7 meV per atom below the crystal."]}, "run_times": {"this_property": ["Our DFT code, r²SCAN single point with Bader charges (12 atoms, 480 k-points): 17 s on 16 vCPUs (AMD EPYC)."]}}